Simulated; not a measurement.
{"formula": "C20H40CuN6O8", "space_group": "P-1", "property": "band gap", "method": {"name": "HSE06, without phonons or spin–orbit coupling", "program": "dft", "known_error": "In our tests on nine magnetic oxides of copper, HSE06's gap was always wider than the measured one, by 1.4 eV on average."}, "notes": ["The least direct gap is taken within one spin.", "Excitations within a partly filled d shell can absorb light far below this gap.", "Coordinates of k are in the reciprocal axes of the conventional cell.", "The remaining notes are on the crystal's structure and ground state.", "r²SCAN binds monovalent Cu in oxides too weakly against divalent Cu and the metal, by about 0.1 eV for each Cu atom in our test against measurement. So it makes Cu₂O unstable against CuO and Cu, though the real one is stable.", "r²SCAN+rVV10 can choose the wrong magnetic order, or give one to a crystal that really has none."], "caution": "The crystal's structure or ground state is in some doubt; see the notes after the results.", "structure": {"cell": {"a": 6.025, "b": 8.441, "c": 13.17, "alpha": 73.23, "beta": 83.9, "gamma": 70.43}, "sites": [["N", "2i", 0.0393, 0.2339, 0.9839], ["N", "2i", 0.3339, 0.8596, 0.0503], ["N", "2i", 0.4836, 0.3056, 0.6253], ["H", "2i", -0.0552, 0.8569, 0.4345], ["H", "2i", 0.0684, 0.9147, 0.8006], ["H", "2i", 0.0982, 0.5383, 0.7651], ["H", "2i", 0.129, 0.2286, 0.047], ["H", "2i", 0.1259, 0.2718, 0.9143], ["H", "2i", 0.1181, 0.8016, 0.6124], ["H", "2i", 0.1936, 0.503, 0.0526], ["H", "2i", 0.2019, 0.3878, 0.5258], ["H", "2i", 0.2719, 0.3803, 0.7234], ["H", "2i", 0.2094, 0.7846, 0.2879], ["H", "2i", 0.2817, 0.9725, 0.815], ["H", "2i", 0.2741, 0.6534, 0.942], ["H", "2i", 0.2569, 0.6627, 0.1721], ["H", "2i", 0.2387, 0.4164, 0.3348], ["H", "2i", 0.2876, 0.0977, 0.401], ["H", "2i", 0.3808, 0.9073, 0.1047], ["H", "2i", 0.4457, 0.8694, 0.9866], ["H", "2i", 0.4296, 0.9525, 0.6587], ["H", "2i", 0.5222, 0.5873, 0.103], ["H", "2i", 0.4789, 0.6332, 0.7252], ["Cu", "1a", 0, 0, 0], ["C", "2i", 0.1331, 0.8026, 0.4475], ["C", "2i", 0.1982, 0.6373, 0.0221], ["C", "2i", 0.2293, 0.7739, 0.5449], ["C", "2i", 0.2833, 0.1647, 0.2316], ["C", "2i", 0.2826, 0.7616, 0.3645], ["C", "2i", 0.3413, 0.6761, 0.0941], ["C", "2i", 0.3926, 0.3315, 0.5315], ["C", "2i", 0.3953, 0.1448, 0.3346], ["C", "2i", 0.414, 0.3188, 0.3414], ["C", "2i", 0.4732, 0.7063, 0.5565], ["O", "2i", 0.0639, 0.2385, 0.2216], ["O", "2i", 0.1089, 0.011, 0.812], ["O", "2i", 0.1518, 0.4121, 0.7775], ["O", "2i", 0.4162, 0.1079, 0.1599]], "relaxed_in": "r²SCAN+rVV10", "starting_structure": "a measured one from the Crystallography Open Database"}, "values": {"band_gap_eV": 4.04, "gap_type": "between opposite spins", "valence_top_at": "Γ", "conduction_bottom_at": "zone-boundary point k = (0.5, 0.5, 0.5)", "least_direct_gap_eV": 4.28, "least_direct_gap_at": "zone-boundary point k = (0.5, 0, 0)", "sizes_of_the_largest_moments_within_atomic_spheres_μB": {"Cu": 0.71}}, "ground_state": {"method": "r²SCAN+rVV10", "program": "dft", "energy_above_hull_meV_per_atom": 113, "band_gap_eV": 1.81, "magnetic_order": "ferromagnetic", "kind_of_order_is_decided_in_this_method": false}, "notes_on_the_results": {"notes": ["The valence top is in the majority spin, and the conduction bottom in the other.", "The remaining notes are on the crystal's structure and ground state.", "Its volume ends 8% smaller than in the measured structure from which it began. The calculation leaves out thermal and zero-point expansion.", "The magnetic order is undecided, since the lowest states are too close to rank with confidence.", "The gap depends on the order: in r²SCAN+rVV10 and on the same k-points, another state, with opposed spins and no net moment, has a gap that is 0.09 eV wider."]}, "run_times": {"this_property": ["HSE06 single point with band energies (75 atoms, 18 k-points, bands at 6 k-points, spin-polarised): 2.1 min on 32 vCPUs (Intel Xeon)."]}}